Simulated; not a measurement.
{"property": "migration barrier, by several methods", "host": "HfZrO4", "host_structure": "ordered ferroelectric", "defect": "interstitial Zn", "charge": 2, "unpaired_electrons": 0, "definition": "The highest point of the lowest path that was found on which the guest can travel without end in at least one direction, counted from the defect's lowest form (a form is a relaxed local minimum), at a fixed charge and spin. As for diffusion in equilibrium, the path needn't pass through that form, though a guest that starts there has to get out of it first. The guest may take a host atom's site while that atom stays beside it (within 3.3 Å for the lowest form, unless the path has a lower one, and about 4.7 Å on the way, or 0.3 Å more in the larger cell). It leaves out the energy to form the defect, and any trapping at others. That path is r²SCAN's, for travel along [1 0 0]. A rough first look in r²SCAN tried the charges +2 and 0. This one was taken as the lowest of those over part of the gap. It needn't be the stable one at a given Fermi level.", "in_every_method": "The structures are r²SCAN's, in fixed supercells on the host's r²SCAN lattice, and the other methods' values are at those. A method shares the doubts of those that it builds on. There is no zero-point, thermal or spin–orbit term, and the two functionals have no added dispersion term. The values are for supercells with no spin polarisation, and a state with opposite moments on two parts of the defect can be lower. A charged cell has a uniform background, and no correction, which would nearly cancel in a barrier.", "check_against_measurements": "The only measured barriers of interstitials in oxides were of H, Li and He in TiO₂, SnO₂ and In₂O₃. The methods agreed far better with each other than with those. The search can miss a lower form or path, which no later method would mend, and a measured barrier can include trapping or be along a harder direction.", "methods": [{"method": "r²SCAN", "program": "dft", "how": "Plane-wave PAW DFT, on the host's r²SCAN lattice, with the supercell fixed and all atoms free. Forms were relaxed from many starts and joined by climbing-image elastic bands, in r²SCAN at 420 eV, in 96 sites with one mean-value k-point. The search then went on from its low forms and hops in 240 sites with the Γ point. In all it took 98 relaxations and 65 bands in r²SCAN. r²SCAN's barrier is from single points on the deciding structures, at 520 eV with one mean-value k-point. Those runs were made earlier, and aren't among the times below.", "known_error": "It missed 5 measured barriers in oxides by 0.42 eV on average (at worst 1.16 too low).", "barrier_eV": 1.59}, {"method": "HSE06", "program": "dft", "how": "r²SCAN's value, plus the change from r²SCAN to HSE06 in self-consistent single points, in 96 sites at 520 eV with one mean-value k-point.", "known_error": "It missed 5 measured barriers in oxides by 0.44 eV on average (at worst 1.17 too low).", "barrier_eV": 1.62}, {"method": "RPA+ on r²SCAN's orbitals", "program": "dft", "how": "r²SCAN's value, plus the change from r²SCAN to exact exchange with random-phase correlation and a local short-range correction, evaluated once on r²SCAN's orbitals. That is for the whole cell of 96 sites at 500 eV, without the cores' correlation, at the one k-point (½, ½, 0).", "known_error": "It missed 5 measured barriers in oxides by 0.47 eV on average (at worst 1.16 too low). Another k-point moved its change by up to 0.24 eV in a test with a small gap, and by 0.03 or less in four others.", "barrier_eV": 1.66, "each_run_with_its_scf": ["45.2 minutes on 32 vCPUs, with 31 GiB", "41.4 minutes on 32 vCPUs, with 31 GiB"]}, {"method": "RPA+ on HSE06's orbitals", "program": "dft", "how": "HSE06's value, plus the change from HSE06 to exact exchange with random-phase correlation and a local short-range correction, evaluated once on HSE06's orbitals. That is for the whole cell of 96 sites at 500 eV, without the cores' correlation, at the one k-point (½, ½, 0).", "known_error": "It missed 5 measured barriers in oxides by 0.47 eV on average (at worst 1.16 too low). Other k-points moved its change by up to 0.05 eV in five hops in Si and Ge.", "barrier_eV": 1.67, "each_run_with_its_scf": ["68.4 minutes on 60 vCPUs, with 46 GiB", "50.9 minutes on 60 vCPUs, with 46 GiB"]}, {"method": "CCSD(T) embedded in RPA+", "program": "dft", "how": "The value in RPA+ on HSE06's orbitals, plus the change when coupled cluster with singles, doubles and perturbative triples replaces it for 58 electrons on and around 1 Zn and 6 O, in the same cell and at the same k-point. It keeps about 8 to 11 virtual natural orbitals for each occupied one, with an MP2 correction for more. The rest of the crystal stays in RPA+.", "known_error": "It missed 5 measured barriers in oxides by 0.46 eV on average (at worst 1.13 too low). A larger region or more virtual orbitals moved it by up to 0.03 eV in five simple closed-shell hops.", "barrier_eV": 1.68, "each_run_with_its_scf_and_rpa": ["110.8 minutes on 60 vCPUs, with 46 GiB", "139.0 minutes on 60 vCPUs, with 46 GiB"]}], "warnings_in_those_runs": {"correlation_precision": "With these settings, the correlated method runs partly below double precision."}, "structures": {"about": "r²SCAN's places in the smaller cell, in Å, of the atoms near the change, at the minimum and then at the saddle, where like atoms are paired by nearness. The saddle needn't lie beside the minimum, so the arrows needn't show a single hop, and an atom's periodic image may be nearer to the guest than the place that is shown. A star marks CCSD(T)'s region.", "unit_cell_ang": [[5.079, 0.0, 0.0], [0.0, 5.051, 0.0], [-0.016, 0.0, 5.266]], "supercell_ang": [[0.032, 0.0, -10.531], [0.016, -10.103, -5.266], [-10.141, 0.0, -5.266]], "atoms": ["Zn* 0.00 0.00 0.00 → 1.39 -0.29 1.09", "O* 1.56 -1.33 0.05 → 1.91 -1.52 -0.13", "O* 1.06 1.32 0.95 → 0.90 1.46 1.02", "O* 1.63 -0.66 2.81 → 1.78 -0.79 2.81", "O* -0.96 -0.81 -1.37 → -0.84 -0.64 -1.28", "O* -1.43 1.31 0.61 → -1.53 1.36 0.70", "O* -0.80 -1.31 1.33 → -0.63 -1.24 1.33", "Hf -0.19 0.36 2.53 → -0.53 0.53 2.43", "Zr 2.57 0.31 -0.79 → 2.59 0.31 -1.11", "O 1.09 1.62 -1.68 → 1.13 1.71 -1.78", "Hf -0.21 -2.59 -0.44 → -0.18 -2.38 -0.47", "Zr 2.33 -2.33 1.90 → 2.45 -2.58 1.95", "O 3.65 1.38 0.63 → 3.52 1.28 0.58", "Hf -0.16 2.79 -0.41 → -0.21 2.70 -0.40", "Zr -2.82 0.37 -0.78 → -2.72 0.36 -0.77", "O -1.43 1.66 -1.98 → -1.43 1.74 -1.95", "O 4.08 -1.28 1.27 → 4.21 -1.40 1.34", "Hf -0.15 0.33 -3.08 → -0.19 0.37 -3.04", "O 1.68 -0.66 -2.53 → 1.67 -0.66 -2.65", "O 1.08 1.69 3.58 → 0.97 1.62 3.53", "Zr 2.37 2.71 1.91 → 2.35 2.75 1.92"]}, "run_times": ["r²SCAN single point, in the DFT code, 2 runs (97 atoms): 12 to 15 s each on 16 vCPUs (AMD EPYC).", "HSE06 single point, in the DFT code, 2 runs (97 atoms): 60 to 85 s each on 16 vCPUs (AMD EPYC, Intel Xeon).", "RPA+ single point on r²SCAN's orbitals, in the DFT code, 2 runs (97 atoms): 2,483 to 2,711 s each on 32 vCPUs (AMD EPYC).", "RPA+ single point on HSE06's orbitals, in the DFT code, 2 runs (97 atoms): 3,057 to 4,105 s each on 60 vCPUs (Intel Xeon).", "CCSD(T) within RPA+ single point on HSE06's orbitals, in the DFT code, 2 runs (97 atoms): 6,652 to 8,342 s each on 60 vCPUs (Intel Xeon)."]}